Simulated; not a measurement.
{"material": "Hf0.5Zr0.5O2 with Lu on 18.8% of the cation sites and compensating vacancies on 4.69% of the O sites, stress-free", "series": ["Hf0.5Zr0.5O2 with 6 X on cation sites and 3 anion vacancies, in a cell of 32 formula units, stress-free: the element X changes", "Hf0.5Zr0.5O2 with 2n Lu on cation sites and n anion vacancies, in a cell of 32 formula units, stress-free: the number n changes", "Fluorite oxides with 6 Lu on cation sites and 3 anion vacancies, in a cell of 32 formula units, stress-free: the host changes"], "method": "Plane-wave PAW DFT in our DFT code, with static nuclei, in a neutral periodic cell of 32 formula units, Hf13Zr13Lu6O61. Structures were searched with the learned potential PET-MAD, which also proposed the steps, and relaxed on r²SCAN+rVV10's forces at the k-point (¼, ¼, ¼). Values in r²SCAN, PBEsol and LDA are each relaxed again in that functional, on its own lattice, and HSE06's are single points on the r²SCAN+rVV10 structures. Energies, gaps and charges are taken on four k-points that include Γ, after a search for lower electronic states, which also tries spin in the main method, and in the others if the gap is narrow. A gap is between the last filled and the first empty level there, a defect's included. The smooth cutoff is centred at 570 eV, or 510 eV in HSE06. The cell's edges are free and its angles held, but for the monoclinic phase's own. The polar phase's long axis is a, its polar and spacer layers alternate along b, and its polar axis is c. Space groups are those of the pure oxides. Each phase was tested for a plateau by relaxing its atoms further, towards 0.001 eV/Å, and then its cell if they moved, and any fall of over 0.5 meV per formula unit was kept. The cations are in one fixed quasi-random arrangement. Coordinations are Hoppe's effective ones, with their weighted bond lengths. PET-MAD tried each compensating vacancy or guest anion on each site in turn, separately in each stress-free phase. With several such vacancies that reaches only a few of their arrangements, so a phase's lowest one may lie several to tens of meV per formula unit under the one that is given. The search for the tetragonal phase leans against forms in which Hf and Zr lose their eighth bond, and of two searches for a sevenfold phase, one that keeps it whole is preferred to one that half collapses. Two cells' levels are lined up by the mean electrostatic potential at their O atoms. There is no vibrational, surface or interface energy.", "known_errors": ["The checks against measurements give mean differences, for r²SCAN+rVV10 unless another method is named. Our marks were set beforehand. A value's is in brackets, and changes between compositions or stresses have to be within 50% of their size, with 80% going the right way.", "The polar phase's lattice constants, against measured ones of HfO2 with Ce, Y or Zr and of ZrO2: 0.6% off on 16 values (mark 1%). This met our marks.", "The HSE06 gap, against a film of Hf0.5Zr0.5O2: 6% too high on 1 value (mark 10%). This met our marks.", "The tetragonal phase's energy over the monoclinic's at 0 K, against the heats of that change in hot HfO2 and ZrO2: 28% too high on 2 values (mark 30%); the change is 98% off. This missed our marks.", "Whether the dopants with which one lab found a high remanent polarisation (Y, La, Sr, Ba, Nd, Sm and Er) favour polar over monoclinic HfO2, at 6.25%, more than those with a low one (Al, Ga, In, Mg, Co and Ni): 42 of 42 pairs go the right way. This met our marks. The order within either group wasn't tested.", "Which way HfO2's phases move with more Y, Sr, Ba, Mg or Ce, against experiment: 5 of 6 go the right way. This met our marks. The wrong one is Mg's.", "Other dopants weren't checked, nor the effects of vacancies or strain.", "VASP's r²SCAN+rVV10 differs by 6% on 23 energies (of 36 meV per formula unit on average).", "In undoped crystals, on 33 energies (of 47 meV per formula unit on average), the differences from the RPA are 6% for r²SCAN+rVV10, 33% for r²SCAN, 13% for PBEsol, 35% for LDA and 50% for HSE06.", "A doped cell's stress-free phases are searched twice, the second time harder. So a lower form may remain.", "Another quasi-random arrangement of the dopants changed 84 energies between phases by 24% on average, and 28 meV per formula unit at most."], "doubts": ["Some of these results are doubtful; see the notes after them."], "energy_over_the_polar_phase_meV_per_formula_unit": {"monoclinic (P2₁/c)": {"r²SCAN+rVV10": -16.8, "r²SCAN": -33.1, "PBEsol": -29.9, "LDA": -14.7, "HSE06": -41.8, "methods_agree_on_the_sign": "yes"}, "antipolar orthorhombic (Pbca)": {"r²SCAN+rVV10": -15.8, "r²SCAN": -13.9, "PBEsol": -12.4, "HSE06": -11.8, "methods_agree_on_the_sign": "yes among these, but there is no value in LDA"}, "tetragonal (P4₂/nmc)": {"r²SCAN+rVV10": -48.3, "r²SCAN": -40.6, "PBEsol": -44.1, "LDA": -60.8, "HSE06": -42.5, "methods_agree_on_the_sign": "yes"}}, "lowest_of_these": {"r²SCAN+rVV10": "tetragonal", "r²SCAN": "tetragonal", "PBEsol": "tetragonal", "LDA": "tetragonal", "HSE06": "tetragonal or monoclinic (within 2 meV)"}, "r²SCAN+rVV10_over_the_polar_phase_in_two_other_quasi_random_arrangements_searched_once_meV_per_formula_unit": [{"monoclinic": -21.0, "antipolar": -8.5, "tetragonal": -68.4}, {"monoclinic": -20.4, "antipolar": -23.1, "tetragonal": -56.5}], "changes": {"from": "Hf0.5Zr0.5O2, stress-free", "the monoclinic (P2₁/c) phase's energy over the polar phase's, in meV per formula unit": {"r²SCAN+rVV10": 22.1, "r²SCAN": 22.6, "PBEsol": 26.5, "LDA": 29.5, "HSE06": 23.8, "methods_agree_on_the_sign": "yes"}, "the antipolar orthorhombic (Pbca) phase's energy over the polar phase's, in meV per formula unit": {"r²SCAN+rVV10": 1.0, "r²SCAN": -0.9, "PBEsol": 1.6, "HSE06": -1.3, "methods_agree_on_the_sign": "too close to tell among these, but there is no value in LDA"}, "the tetragonal (P4₂/nmc) phase's energy over the polar phase's, in meV per formula unit": {"r²SCAN+rVV10": -102.2, "r²SCAN": -97.0, "PBEsol": -94.6, "LDA": -100.0, "HSE06": -96.7, "methods_agree_on_the_sign": "yes"}, "the polar phase's gap, in eV": {"r²SCAN+rVV10": -0.85, "r²SCAN": -0.78, "PBEsol": -0.7, "LDA": -0.77, "HSE06": -0.86, "methods_agree_on_the_sign": "yes"}, "the polar phase's last filled and first empty levels, in eV": {"HSE06": [0.03, -0.83]}}, "phases": {"polar orthorhombic (Pca2₁)": {"search": "PET-MAD relaxed 515 starts, of which 143 kept this phase, and r²SCAN+rVV10 refined 11.", "r²SCAN+rVV10": {"a_b_c_A": [5.236, 5.079, 5.119], "volume_per_cation_site_A3": 34.04, "by_element": {"Lu": {"coordination": 6.7, "bond_A": 2.26, "bader_charge_e": 2.22}, "Hf": {"coordination": 6.5, "bond_A": 2.124, "bader_charge_e": 2.72}, "Zr": {"coordination": 6.5, "bond_A": 2.136, "bader_charge_e": 2.68}, "O": {"coordination": 3.4, "bond_A": 2.149, "bader_charge_e": -1.37}}, "mean_anion_shifts_from_fluorite_A": {"tetragonal_along_a": 0.268, "polar_along_c": 0.191, "antipolar_along_c": 0.183}, "rms_shift_from_the_pure_phase_A": 0.26}, "r²SCAN": {"a_b_c_A": [5.252, 5.091, 5.132]}, "PBEsol": {"a_b_c_A": [5.228, 5.073, 5.113]}, "LDA": {"a_b_c_A": [5.178, 5.035, 5.071]}, "gap_eV": {"r²SCAN+rVV10": 3.73, "r²SCAN": 3.8, "PBEsol": 3.33, "LDA": 3.28, "HSE06": 4.86}, "lowest_sites_found": [{"what": "anion vacancy", "bonded_sites": ["Lu", "Lu", "Zr"], "nearest_dopant_A": 2.0, "nearest_vacancy_A": 5.8}, {"what": "anion vacancy", "bonded_sites": ["Hf", "Hf", "Zr"], "nearest_dopant_A": 3.5, "nearest_vacancy_A": 2.7}, {"what": "anion vacancy", "bonded_sites": ["Zr", "Zr", "Zr"], "nearest_dopant_A": 4.2, "nearest_vacancy_A": 2.7}]}, "monoclinic (P2₁/c)": {"search": "PET-MAD relaxed 211 starts, of which 210 kept this phase, and r²SCAN+rVV10 refined 18.", "r²SCAN+rVV10": {"a_b_c_A": [5.315, 5.174, 5.182], "angles_deg": [90.0, 90.0, 98.5], "volume_per_cation_site_A3": 35.24, "by_element": {"Lu": {"coordination": 6.5, "bond_A": 2.234, "bader_charge_e": 2.21}, "Hf": {"coordination": 6.4, "bond_A": 2.113, "bader_charge_e": 2.71}, "Zr": {"coordination": 6.4, "bond_A": 2.132, "bader_charge_e": 2.67}, "O": {"coordination": 3.4, "bond_A": 2.14, "bader_charge_e": -1.36}}}, "r²SCAN": {"a_b_c_A": [5.334, 5.19, 5.195], "angles_deg": [90.0, 90.0, 98.7]}, "PBEsol": {"a_b_c_A": [5.311, 5.172, 5.182], "angles_deg": [90.0, 90.0, 98.9]}, "LDA": {"a_b_c_A": [5.26, 5.128, 5.139], "angles_deg": [90.0, 90.0, 98.8]}, "gap_eV": {"r²SCAN+rVV10": 4.04, "r²SCAN": 4.1, "PBEsol": 3.63, "LDA": 3.58, "HSE06": 5.23}, "last_filled_and_first_empty_levels'_shifts_from_the_polar_phase_eV": {"HSE06": [-0.01, 0.36]}, "lowest_sites_found": [{"what": "anion vacancy", "bonded_sites": ["Hf", "Lu", "Zr"], "nearest_dopant_A": 2.1, "nearest_vacancy_A": 2.9}, {"what": "anion vacancy", "bonded_sites": ["Hf", "Lu", "Zr"], "nearest_dopant_A": 2.0, "nearest_vacancy_A": 2.9}, {"what": "anion vacancy", "bonded_sites": ["Hf", "Hf", "Zr"], "nearest_dopant_A": 3.6, "nearest_vacancy_A": 5.5}]}, "antipolar orthorhombic (Pbca)": {"search": "PET-MAD relaxed 307 starts, of which 225 kept this phase, and r²SCAN+rVV10 refined 9.", "r²SCAN+rVV10": {"a_b_c_A": [5.195, 5.094, 5.122], "volume_per_cation_site_A3": 33.88, "by_element": {"Lu": {"coordination": 6.5, "bond_A": 2.24, "bader_charge_e": 2.22}, "Hf": {"coordination": 6.5, "bond_A": 2.123, "bader_charge_e": 2.72}, "Zr": {"coordination": 6.6, "bond_A": 2.141, "bader_charge_e": 2.68}, "O": {"coordination": 3.4, "bond_A": 2.149, "bader_charge_e": -1.37}}}, "r²SCAN": {"a_b_c_A": [5.215, 5.104, 5.136]}, "PBEsol": {"a_b_c_A": [5.189, 5.088, 5.115]}, "gap_eV": {"r²SCAN+rVV10": 4.24, "r²SCAN": 4.25, "PBEsol": 3.76, "HSE06": 5.46}, "last_filled_and_first_empty_levels'_shifts_from_the_polar_phase_eV": {"HSE06": [-0.08, 0.52]}, "lowest_sites_found": [{"what": "anion vacancy", "bonded_sites": ["Hf", "Hf", "Lu"], "nearest_dopant_A": 2.2, "nearest_vacancy_A": 3.0}, {"what": "anion vacancy", "bonded_sites": ["Lu", "Lu", "Zr"], "nearest_dopant_A": 2.0, "nearest_vacancy_A": 3.0}, {"what": "anion vacancy", "bonded_sites": ["Hf", "Hf", "Zr"], "nearest_dopant_A": 3.6, "nearest_vacancy_A": 4.8}]}, "tetragonal (P4₂/nmc)": {"search": "PET-MAD relaxed 227 starts, of which 227 kept this phase, and r²SCAN+rVV10 refined 18.", "r²SCAN+rVV10": {"a_b_c_A": [5.112, 5.105, 5.117], "volume_per_cation_site_A3": 33.38, "by_element": {"Lu": {"coordination": 7.5, "bond_A": 2.279, "bader_charge_e": 2.23}, "Hf": {"coordination": 6.7, "bond_A": 2.138, "bader_charge_e": 2.73}, "Zr": {"coordination": 6.9, "bond_A": 2.161, "bader_charge_e": 2.69}, "O": {"coordination": 3.6, "bond_A": 2.169, "bader_charge_e": -1.37}}, "rms_shift_from_the_pure_phase_A": 0.25, "share_of_Hf_and_Zr_with_eight_bonds_of_those_that_vacancies_allow": 0.8}, "r²SCAN": {"a_b_c_A": [5.135, 5.117, 5.134]}, "PBEsol": {"a_b_c_A": [5.107, 5.097, 5.11]}, "LDA": {"a_b_c_A": [5.059, 5.052, 5.06]}, "gap_eV": {"r²SCAN+rVV10": 4.2, "r²SCAN": 4.22, "PBEsol": 3.71, "LDA": 3.69, "HSE06": 5.48}, "last_filled_and_first_empty_levels'_shifts_from_the_polar_phase_eV": {"HSE06": [0.0, 0.62]}, "note": "It's nearer to the cubic phase than to the tetragonal one, and that shift is from the cubic one.", "lowest_sites_found": [{"what": "anion vacancy", "bonded_sites": ["Hf", "Hf", "Lu", "Zr"], "nearest_dopant_A": 2.2, "nearest_vacancy_A": 5.7}, {"what": "anion vacancy", "bonded_sites": ["Hf", "Hf", "Zr", "Zr"], "nearest_dopant_A": 4.2, "nearest_vacancy_A": 5.7}, {"what": "anion vacancy", "bonded_sites": ["Hf", "Hf", "Lu", "Zr"], "nearest_dopant_A": 2.2, "nearest_vacancy_A": 5.7}]}, "non-polar orthorhombic (Pbcn)": {"search": "PET-MAD relaxed 523 starts, of which 32 kept this phase, and r²SCAN+rVV10 refined 3.", "not_found": "In r²SCAN+rVV10 it relaxed to a structure nearer to the tetragonal phase. It ended 0.28 Å rms from the pure tetragonal phase, with 2 atoms over 0.7 Å from its sites, and 17% of the way to the antipolar phase. That end lies at -3.2 meV per formula unit from the polar phase."}}, "r²SCAN+rVV10_structure_of_the_polar_phase": {"cell_A": [[10.473, 0.0, 0.0], [0.0, 10.158, 0.0], [0.0, 0.0, 10.239]], "fractional_positions": {"Lu": "0.0166 0.0019 0.9962; 0.2363 0.5255 0.2734; 0.5144 0.2390 0.2680; 0.5018 0.5133 0.4994; 0.4939 0.7423 0.7477; 0.7327 0.5053 0.2513", "Hf": "0.0187 0.0125 0.4859; 0.9819 0.2394 0.7439; 0.0037 0.5081 0.5027; 0.9802 0.7426 0.2465; 0.2627 0.2527 0.4933; 0.2400 0.7502 0.5181; 0.4888 0.2506 0.7610; 0.5165 0.5061 0.9964; 0.4911 0.7362 0.2317; 0.7377 0.0048 0.7493; 0.7677 0.2394 0.9959; 0.7656 0.2355 0.4952; 0.7669 0.7324 0.9907", "Zr": "0.9859 0.2490 0.2408; 0.0167 0.5017 0.0047; 0.9887 0.7400 0.7576; 0.2371 0.0139 0.2435; 0.2336 0.0098 0.7386; 0.2584 0.2305 0.9836; 0.2339 0.5066 0.7506; 0.2644 0.7376 0.9982; 0.5097 0.0070 0.0086; 0.5008 0.0211 0.5239; 0.7554 0.0081 0.2388; 0.7341 0.4997 0.7491; 0.7641 0.7374 0.5158", "O": "0.1384 0.1463 0.1193; 0.1206 0.1529 0.3697; 0.1308 0.1409 0.6153; 0.1200 0.1414 0.8606; 0.0924 0.4025 0.1730; 0.1625 0.4132 0.4433; 0.0601 0.4064 0.6809; 0.1826 0.4025 0.9262; 0.1305 0.6555 0.1308; 0.1026 0.6537 0.3878; 0.1262 0.6371 0.6333; 0.1150 0.6339 0.8822; 0.0717 0.9098 0.1838; 0.1829 0.9126 0.4146; 0.0889 0.8881 0.6442; 0.1795 0.8899 0.8935; 0.3844 0.1336 0.1253; 0.3713 0.1003 0.3844; 0.3837 0.1318 0.6314; 0.3639 0.0977 0.8731; 0.3858 0.3698 0.3776; 0.3193 0.3516 0.6650; 0.4226 0.3419 0.9267; 0.3832 0.6006 0.1252; 0.3619 0.6757 0.3787; 0.3662 0.6201 0.6261; 0.3656 0.6058 0.8766; 0.3311 0.8566 0.1644; 0.3564 0.8829 0.6257; 0.4304 0.8451 0.9281; 0.6483 0.1355 0.1247; 0.6339 0.0952 0.3898; 0.6277 0.1400 0.6337; 0.6103 0.1342 0.8788; 0.5632 0.4060 0.1580; 0.6503 0.3697 0.4091; 0.5654 0.4036 0.6757; 0.6741 0.3928 0.9147; 0.6294 0.6480 0.1174; 0.6135 0.6710 0.3770; 0.6386 0.6275 0.6248; 0.6229 0.6326 0.8741; 0.5731 0.9115 0.1922; 0.6127 0.8819 0.6032; 0.6732 0.8955 0.9070; 0.8878 0.1095 0.1213; 0.8743 0.1165 0.3673; 0.8847 0.0985 0.6168; 0.8605 0.1065 0.8657; 0.8313 0.3468 0.1566; 0.9145 0.3520 0.4158; 0.8164 0.3353 0.6648; 0.9336 0.3360 0.9187; 0.8872 0.6094 0.1240; 0.8635 0.6144 0.3834; 0.8808 0.6095 0.6297; 0.8678 0.5958 0.8753; 0.8193 0.8416 0.1604; 0.8946 0.8676 0.4105; 0.8338 0.8442 0.6814; 0.9269 0.8320 0.9224"}}, "notes_on_the_results": {"doubts": ["The cell that is listed as the polar phase is strongly distorted, and lies 32% of the way to the tetragonal phase. The other energies count from it.", "The cell that is listed as the monoclinic phase is strongly distorted, and lies 25% of the way to the tetragonal phase.", "Of two searches for the stress-free antipolar phase, before any neutral vacancy was added, the less distorted cell was kept, which lay 21% of the way to another phase or variant. The other, at 26%, was 19 meV per formula unit lower in r²SCAN+rVV10.", "In LDA, the antipolar phase distorted past our own limits for counting it as that phase. It ended 0.39 Å rms from the pure antipolar phase, with 6 atoms over 0.7 Å from its sites, and 40% of the way to the cubic phase.", "Of the Hf and Zr that could have eight bonds in the tetragonal cell, fewer keep them in r²SCAN (55%) than in r²SCAN+rVV10 (80%). So that cell has distorted there, and part of the difference between the functionals is one of structure."]}, "run_times": ["one phase's search with PET-MAD, and its r²SCAN+rVV10 relaxations in our DFT code, 20 runs (93 atoms): 620 to 9,120 s each on 8 vCPUs (AMD EPYC).", "tighter r²SCAN+rVV10 relaxations of the phases in our DFT code, 12 runs (93 atoms): 50 to 180 s each on 8 vCPUs (AMD EPYC, Intel Xeon).", "r²SCAN+rVV10 single points in our DFT code, with a search for lower electronic states and Bader charges (93 atoms): 447 s on 16 vCPUs (AMD EPYC).", "the phases, bands and saddle relaxed again in r²SCAN, in our DFT code, with steps from PET-MAD (93 atoms): 312 s on 8 vCPUs (AMD EPYC).", "tighter r²SCAN relaxations of the phases in our DFT code (93 atoms): 487 s on 8 vCPUs (Intel Xeon).", "r²SCAN single points in our DFT code, with a search for lower electronic states (93 atoms): 224 s on 16 vCPUs (AMD EPYC).", "the phases, bands and saddle relaxed again in PBEsol, in our DFT code, with steps from PET-MAD (93 atoms): 189 s on 8 vCPUs (AMD EPYC).", "tighter PBEsol relaxations of the phases in our DFT code (93 atoms): 366 s on 8 vCPUs (Intel Xeon).", "PBEsol single points in our DFT code, with a search for lower electronic states (93 atoms): 68 s on 16 vCPUs (AMD EPYC).", "the phases, bands and saddle relaxed again in LDA, in our DFT code, with steps from PET-MAD (93 atoms): 301 s on 8 vCPUs (AMD EPYC).", "tighter LDA relaxations of the phases in our DFT code (93 atoms): 88 s on 8 vCPUs (AMD EPYC).", "LDA single points in our DFT code, with a search for lower electronic states (93 atoms): 45 s on 16 vCPUs (AMD EPYC).", "HSE06 single points in our DFT code, with a search for lower electronic states (93 atoms): 53 s on one H200.", "r²SCAN+rVV10 single points in our DFT code, with a search for lower electronic states, 2 runs (93 atoms): 97 to 153 s each on 16 vCPUs (AMD EPYC, Intel Xeon)."]}